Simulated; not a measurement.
{"series": "Competing phases: rutile TiO₂ with n times 2 Ga for Ti and 1 W for Ti, in the lowest arrangement found, stress-free", "what_changes": "the share", "about": "These values are gathered from the members' own records, and the series may have further members that aren't given here. A pair of members is compared in the methods that have both. The methods disagree on it if two put it in opposite orders, each by more than any stated margin, and it's otherwise too close to tell if one is within that margin. Signs are counted likewise. A percentage is null where the mean size is within the margin. Agreement between methods doesn't show that they're right.", "quantities": [{"quantity": "the anatase phase's energy over the rutile one's, in meV per formula unit", "methods_and_checks": [{"for": ["n = 0"], "about": "DFT in VASP at 0 K, in small ordered cells, from structures that the learned potential PET-MAD proposed. Each functional has its own relaxations, but for HSE06, which is on the r²SCAN+rVV10 structures. Of the checks against measurements that bear on such cells, r²SCAN+rVV10 passed none and missed 1, as the members' records say. Every method here puts undoped anatase, brookite and α-PbO₂-type TiO₂ below rutile, though all three are measured to lie above it."}, {"for": ["n = 1 in 16 formula units, Ti₁₃Ga₂WO₃₂", "n = 1 in 8 formula units, Ti₅Ga₂WO₁₆"], "about": "DFT in VASP at 0 K, in small ordered cells, from structures that the learned potential PET-MAD proposed. Each functional has its own relaxations, but for HSE06, which is on the r²SCAN+rVV10 structures. Of the checks against measurements that bear on such cells, r²SCAN+rVV10 passed none and missed 1, as the members' records say. A doped cell is one arrangement in one shape of cell, either of which can decide the sign of a change. Every method here puts undoped anatase, brookite and α-PbO₂-type TiO₂ below rutile, though all three are measured to lie above it."}], "members": [{"member": "n = 0", "r²SCAN+rVV10": -4.3, "PBEsol": -62.8, "LDA": -34.6, "HSE06": -91.3}, {"member": "n = 1 in 16 formula units, Ti₁₃Ga₂WO₃₂", "r²SCAN+rVV10": 37.9, "PBEsol": -21.3, "LDA": 9.9, "HSE06": -52.8}, {"member": "n = 1 in 8 formula units, Ti₅Ga₂WO₁₆", "note": "As the cell repeats, its added W and Ga atoms form endless rows of sites under 4.7 Å apart.", "r²SCAN+rVV10": 39.2, "PBEsol": -18.2, "LDA": 14.1, "HSE06": -52.1}], "agreement": {"margin": 1.5, "all methods": {"on_each_member's_sign": {"agree": 1, "disagree": 2}, "on_each_pair's_order": {"agree": 2, "disagree": 0, "too_close_to_tell": 1}}, "PBEsol against r²SCAN+rVV10": {"on_each_member's_sign": {"agree": 1, "disagree": 2}, "on_each_pair's_order": {"agree": 2, "disagree": 0, "too_close_to_tell": 1}, "mean_difference": -58.4, "mean_absolute_difference_as_percent_of_the_mean_size": 215.1, "mean_absolute_difference_in_changes_between_members_as_percent_of_their_mean_size": 4.1}, "LDA against r²SCAN+rVV10": {"on_each_member's_sign": {"agree": 3, "disagree": 0}, "on_each_pair's_order": {"agree": 2, "disagree": 0, "too_close_to_tell": 1}, "mean_difference": -27.8, "mean_absolute_difference_as_percent_of_the_mean_size": 102.5, "mean_absolute_difference_in_changes_between_members_as_percent_of_their_mean_size": 12.0}, "HSE06 against r²SCAN+rVV10": {"on_each_member's_sign": {"agree": 1, "disagree": 2}, "on_each_pair's_order": {"agree": 2, "disagree": 0, "too_close_to_tell": 1}, "mean_difference": -89.7, "mean_absolute_difference_as_percent_of_the_mean_size": 330.5, "mean_absolute_difference_in_changes_between_members_as_percent_of_their_mean_size": 9.9}}}, {"quantity": "the α-PbO₂-type phase's energy over the rutile one's, in meV per formula unit", "methods_and_checks": [{"for": ["n = 0"], "about": "DFT in VASP at 0 K, in small ordered cells, from structures that the learned potential PET-MAD proposed. Each functional has its own relaxations, but for HSE06, which is on the r²SCAN+rVV10 structures. Of the checks against measurements that bear on such cells, r²SCAN+rVV10 passed none and missed 1, as the members' records say. Every method here puts undoped anatase, brookite and α-PbO₂-type TiO₂ below rutile, though all three are measured to lie above it."}, {"for": ["n = 1 in 16 formula units, Ti₁₃Ga₂WO₃₂", "n = 1 in 8 formula units, Ti₅Ga₂WO₁₆"], "about": "DFT in VASP at 0 K, in small ordered cells, from structures that the learned potential PET-MAD proposed. Each functional has its own relaxations, but for HSE06, which is on the r²SCAN+rVV10 structures. Of the checks against measurements that bear on such cells, r²SCAN+rVV10 passed none and missed 1, as the members' records say. A doped cell is one arrangement in one shape of cell, either of which can decide the sign of a change. Every method here puts undoped anatase, brookite and α-PbO₂-type TiO₂ below rutile, though all three are measured to lie above it."}], "members": [{"member": "n = 0", "r²SCAN+rVV10": -26.6, "PBEsol": -22.4, "LDA": -28.5, "HSE06": -6.2}, {"member": "n = 1 in 16 formula units, Ti₁₃Ga₂WO₃₂", "r²SCAN+rVV10": -15.4, "PBEsol": -11.9, "LDA": -17.9, "HSE06": 2.0}, {"member": "n = 1 in 8 formula units, Ti₅Ga₂WO₁₆", "note": "As the cell repeats, its added W and Ga atoms form endless rows of sites under 4.7 Å apart.", "r²SCAN+rVV10": -35.2, "PBEsol": -30.3, "LDA": -37.5, "HSE06": -17.6}], "agreement": {"margin": 1.5, "all methods": {"on_each_member's_sign": {"agree": 2, "disagree": 1}, "on_each_pair's_order": {"agree": 3, "disagree": 0}}, "PBEsol against r²SCAN+rVV10": {"on_each_member's_sign": {"agree": 3, "disagree": 0}, "on_each_pair's_order": {"agree": 3, "disagree": 0}, "mean_difference": 4.2, "mean_absolute_difference_as_percent_of_the_mean_size": 16.3, "mean_absolute_difference_in_changes_between_members_as_percent_of_their_mean_size": 7.1}, "LDA against r²SCAN+rVV10": {"on_each_member's_sign": {"agree": 3, "disagree": 0}, "on_each_pair's_order": {"agree": 3, "disagree": 0}, "mean_difference": -2.23, "mean_absolute_difference_as_percent_of_the_mean_size": 8.7, "mean_absolute_difference_in_changes_between_members_as_percent_of_their_mean_size": 3.0}, "HSE06 against r²SCAN+rVV10": {"on_each_member's_sign": {"agree": 2, "disagree": 1}, "on_each_pair's_order": {"agree": 3, "disagree": 0}, "mean_difference": 18.5, "mean_absolute_difference_as_percent_of_the_mean_size": 71.8, "mean_absolute_difference_in_changes_between_members_as_percent_of_their_mean_size": 15.2}}}]}